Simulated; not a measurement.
{"material": "amorphous Y₀.₆P₀.₄O₁.₉ on 4H-SiC", "family": "amorphous insulators on GaN and silicon carbide", "design": {"channel": "4H-SiC", "host": "Y", "guest": "P", "share": 0.4, "nitrogen": 0}, "what": "one cell of amorphous Y₀.₆P₀.₄O₁.₉", "formula": "Y22O68P14", "method": "Quenched from the melt with the learned potential PET-MAD, which also gave the vibrations, and relaxed with its cell in r²SCAN (our DFT code). The gap with vibrations is from one snapshot, so its difference from the gap at rest is noisy. A gap is at Γ. It passes over one filled level for every 20 anions, and up to as many empty ones that are spread over fewer than ten atoms. The optical permittivity is from r²SCAN in VASP.", "check_against_measurements": {"summary": "Barriers for holes were compared with 18 photoemission values from three groups, mostly of simple oxides on GaN. A change of insulator within one group's values was 0.63 eV off, against 1.03 eV for predicting no change, but among the metal oxides alone it was hardly better than predicting no change. Barriers for electrons failed the same check (1.6 eV off, no better than no change), and oxynitrides, the interface's own dipole and the other properties are unchecked.", "properties": {"barrier for holes": {"bar": "missed, with an error in a change of 0.63 eV, where 0.5 was allowed and predicting no change gives 1.03", "least_change_taken_as_resolved": "0.65 eV"}}, "failed": {"barrier for electrons": "an error in a change of 1.63 eV, against a bar of 0.50 and 1.60 for predicting no change"}}, "known_limit": "Against 12 measured cases on GaN and SiC, ten of this method's conduction edges were within about 0.8 eV, as often high as low. MgO's was about 3 eV too low, and that of an oxide of Al and Ti 1.5 eV too high. So a change in the barrier for electrons between insulators was no better than predicting none.", "caveats": ["By our own rule, a cell is partly crystallised if its cations' strongest Bragg peak is over half a perfect crystal's. Glassy ones have 0.15 to 0.4 of it, and some lie between.", "The hybrid's gaps of these glasses can miss those of real films by about 2 eV either way. Silica's is 9.9 eV against a measured 8.9 (Afanas'ev and Stesmans, 2000), and MgO's barriers on GaN are 2.3 eV for holes and 0.1 for electrons, against a measured 1.2 and 2.8 (Supardan and colleagues, 2019)."], "quench_ps": 13.8, "partly_crystallised": false, "density_g_cm3": 3.925, "optical_permittivity_zz": 3.038, "gap_ev": {"r2scan": 5.3, "hse06": 6.389, "dielectric_dependent_pbe0": 7.884, "dielectric_dependent_pbe0_with_vibrations": 7.545}, "cations": {"P": {"anions_around": 4.0, "median_bond_angstrom": 1.544}, "Y": {"anions_around": 6.818, "median_bond_angstrom": 2.336}}, "largest_force_left_ev_angstrom": 0.015, "structure_from_learned_potential": {"lattice_angstrom": [[11.387, 0.0, 0.0], [0.0, 11.387, 0.0], [0.0, 0.0, 11.387]], "sites_fractional": [["O", 0.2869, 0.2784, 0.568], ["P", 0.7573, 0.1599, 0.273], ["Y", 0.077, 0.3791, 0.102], ["P", 0.0931, 0.8462, 0.2087], ["O", 0.3545, 0.2563, 0.9855], ["O", 0.1729, 0.925, 0.6027], ["O", 0.9317, 0.4857, 0.2048], ["P", 0.8101, 0.9666, 0.5492], ["P", 0.0456, 0.3986, 0.5749], ["Y", 0.3373, 0.8992, 0.7146], ["O", 0.7517, 0.8473, 0.1102], ["O", 0.8077, 0.04, 0.2288], ["Y", 0.7472, 0.5366, 0.4909], ["Y", 0.0051, 0.0898, 0.3139], ["O", 0.3862, 0.5258, 0.8141], ["O", 0.457, 0.3188, 0.1766], ["O", 0.369, 0.9664, 0.3679], ["O", 0.7453, 0.5518, 0.0983], ["Y", 0.5736, 0.7765, 0.6021], ["O", 0.1387, 0.1405, 0.4292], ["Y", 0.2635, 0.8088, 0.4394], ["P", 0.7983, 0.6463, 0.7761], ["O", 0.3868, 0.6998, 0.3195], ["O", 0.0094, 0.2722, 0.6032], ["O", 0.2471, 0.8954, 0.8965], ["Y", 0.932, 0.4165, 0.8039], ["O", 0.5815, 0.5778, 0.8893], ["Y", 0.2728, 0.6021, 0.1138], ["O", 0.0828, 0.241, 0.2266], ["Y", 0.8221, 0.0997, 0.7836], ["O", 0.7726, 0.5195, 0.8149], ["O", 0.7751, 0.7337, 0.8768], ["Y", 0.9104, 0.8452, 0.991], ["O", 0.6717, 0.403, 0.6151], ["O", 0.421, 0.671, 0.9898], ["O", 0.573, 0.9286, 0.7214], ["O", 0.4967, 0.2168, 0.5301], ["P", 0.0979, 0.1679, 0.8765], ["O", 0.934, 0.4741, 0.5488], ["O", 0.2066, 0.737, 0.757], ["O", 0.1807, 0.4771, 0.24], ["O", 0.9314, 0.4797, 0.9931], ["Y", 0.224, 0.2866, 0.3438], ["O", 0.0553, 0.2951, 0.905], ["O", 0.2937, 0.12, 0.2181], ["O", 0.1212, 0.1064, 0.9911], ["P", 0.8818, 0.5524, 0.0975], ["O", 0.7125, 0.8839, 0.5], ["O", 0.504, 0.1273, 0.0685], ["P", 0.3985, 0.2185, 0.6198], ["O", 0.1091, 0.7031, 0.4876], ["O", 0.2188, 0.4606, 0.9996], ["Y", 0.6243, 0.3859, 0.7983], ["O", 0.7953, 0.2852, 0.806], ["O", 0.8994, 0.9761, 0.4501], ["O", 0.437, 0.2861, 0.7326], ["O", 0.3549, 0.0906, 0.6421], ["O", 0.4291, 0.0162, 0.8546], ["O", 0.567, 0.33, 0.9915], ["P", 0.3128, 0.9931, 0.253], ["O", 0.0832, 0.8891, 0.0854], ["O", 0.0418, 0.8311, 0.8497], ["O", 0.1045, 0.4433, 0.6909], ["O", 0.7376, 0.2312, 0.1589], ["O", 0.871, 0.9161, 0.6597], ["Y", 0.2688, 0.3793, 0.8361], ["Y", 0.7884, 0.8259, 0.3088], ["Y", 0.691, 0.0347, 0.0591], ["Y", 0.0413, 0.7852, 0.6473], ["O", 0.2141, 0.1842, 0.8074], ["O", 0.1739, 0.9396, 0.2821], ["P", 0.4705, 0.2588, 0.0561], ["Y", 0.038, 0.5786, 0.3611], ["O", 0.1196, 0.4147, 0.4627], ["P", 0.5578, 0.9811, 0.8437], ["O", 0.9778, 0.8663, 0.2721], ["P", 0.168, 0.7866, 0.878], ["O", 0.6375, 0.0887, 0.8586], ["O", 0.1477, 0.726, 0.2346], ["O", 0.0183, 0.1063, 0.7872], ["P", 0.5181, 0.6719, 0.3092], ["O", 0.5926, 0.7695, 0.2499], ["O", 0.1721, 0.6997, 0.9771], ["Y", 0.6776, 0.2544, 0.496], ["O", 0.6893, 0.4041, 0.369], ["O", 0.3978, 0.8064, 0.5625], ["O", 0.9265, 0.6771, 0.096], ["O", 0.7599, 0.0872, 0.5879], ["O", 0.6416, 0.141, 0.3354], ["O", 0.4649, 0.7303, 0.7784], ["Y", 0.312, 0.0549, 0.0042], ["O", 0.3486, 0.9224, 0.146], ["O", 0.7235, 0.6679, 0.6638], ["O", 0.8525, 0.6608, 0.379], ["Y", 0.6352, 0.4061, 0.1915], ["Y", 0.6271, 0.7173, 0.0418], ["P", 0.4576, 0.6272, 0.8646], ["O", 0.9284, 0.6431, 0.7412], ["O", 0.8425, 0.0172, 0.9524], ["O", 0.577, 0.6495, 0.4319], ["O", 0.8491, 0.2109, 0.3576], ["O", 0.5876, 0.8974, 0.9471], ["O", 0.5259, 0.5682, 0.2208], ["Y", 0.154, 0.122, 0.6126]]}, "structure_after_r2scan": {"lattice_angstrom": [[11.636, -0.055, -0.155], [-0.055, 11.171, 0.036], [-0.155, 0.036, 11.319]], "sites_fractional": [["O", 0.292, 0.2779, 0.5525], ["P", 0.7523, 0.1571, 0.2808], ["Y", 0.0762, 0.372, 0.0951], ["P", 0.0956, 0.8547, 0.2071], ["O", 0.3678, 0.2613, 0.9774], ["O", 0.1738, 0.9182, 0.5984], ["O", 0.9274, 0.4703, 0.2009], ["P", 0.8128, 0.9598, 0.5523], ["P", 0.0363, 0.3924, 0.5797], ["Y", 0.3366, 0.8922, 0.7132], ["O", 0.7579, 0.8414, 0.1103], ["O", 0.7964, 0.0323, 0.2404], ["Y", 0.7469, 0.5393, 0.495], ["Y", 0.9972, 0.0896, 0.3173], ["O", 0.3871, 0.5269, 0.8128], ["O", 0.4725, 0.3272, 0.1684], ["O", 0.3616, 0.9673, 0.3741], ["O", 0.7531, 0.5524, 0.0899], ["Y", 0.57, 0.7782, 0.5967], ["O", 0.1296, 0.14, 0.4327], ["Y", 0.2622, 0.8011, 0.4343], ["P", 0.7953, 0.6489, 0.7763], ["O", 0.3935, 0.6937, 0.3081], ["O", 0.0147, 0.2605, 0.6081], ["O", 0.2432, 0.9006, 0.8924], ["Y", 0.9262, 0.4202, 0.7959], ["O", 0.5798, 0.5814, 0.8894], ["Y", 0.2744, 0.6002, 0.1142], ["O", 0.0735, 0.2388, 0.2271], ["Y", 0.8254, 0.0981, 0.7861], ["O", 0.7685, 0.5204, 0.8175], ["O", 0.7792, 0.7365, 0.8779], ["Y", 0.9121, 0.8436, 0.993], ["O", 0.6587, 0.4097, 0.6129], ["O", 0.4218, 0.6701, 0.9911], ["O", 0.574, 0.9306, 0.717], ["O", 0.5, 0.208, 0.539], ["P", 0.0971, 0.1677, 0.8771], ["O", 0.9169, 0.4545, 0.5763], ["O", 0.2026, 0.7333, 0.7592], ["O", 0.1753, 0.4783, 0.2383], ["O", 0.9363, 0.4848, 0.9878], ["Y", 0.2114, 0.2917, 0.351], ["O", 0.0445, 0.2928, 0.899], ["O", 0.297, 0.1394, 0.2349], ["O", 0.1322, 0.1182, 0.997], ["P", 0.8864, 0.5489, 0.0956], ["O", 0.7143, 0.8798, 0.4996], ["O", 0.5082, 0.1263, 0.0682], ["P", 0.3971, 0.2179, 0.617], ["O", 0.1082, 0.6977, 0.4847], ["O", 0.2197, 0.4548, 0.9998], ["Y", 0.6219, 0.3871, 0.796], ["O", 0.792, 0.2845, 0.7946], ["O", 0.9024, 0.9636, 0.4558], ["O", 0.4293, 0.2911, 0.7294], ["O", 0.3491, 0.0901, 0.6445], ["O", 0.4341, 0.0112, 0.8528], ["O", 0.5799, 0.3266, 0.9861], ["P", 0.308, 0.0073, 0.2597], ["O", 0.085, 0.8921, 0.0811], ["O", 0.0406, 0.8258, 0.8503], ["O", 0.1041, 0.4426, 0.6901], ["O", 0.7394, 0.2265, 0.1623], ["O", 0.8709, 0.909, 0.6657], ["Y", 0.2674, 0.3834, 0.8324], ["Y", 0.7922, 0.8265, 0.3093], ["Y", 0.6943, 0.0334, 0.0601], ["Y", 0.0419, 0.7804, 0.6428], ["O", 0.2085, 0.1883, 0.8065], ["O", 0.1699, 0.9541, 0.2803], ["P", 0.4818, 0.2613, 0.0507], ["Y", 0.0353, 0.585, 0.3457], ["O", 0.0931, 0.4178, 0.4607], ["P", 0.5606, 0.98, 0.8411], ["O", 0.9806, 0.8696, 0.2662], ["P", 0.1658, 0.7875, 0.8785], ["O", 0.6405, 0.0892, 0.8575], ["O", 0.1542, 0.7353, 0.2386], ["O", 0.0205, 0.0925, 0.7942], ["P", 0.5245, 0.6789, 0.303], ["O", 0.5917, 0.7865, 0.2514], ["O", 0.1757, 0.7015, 0.9808], ["Y", 0.6756, 0.2537, 0.5028], ["O", 0.6939, 0.4043, 0.3722], ["O", 0.3939, 0.7972, 0.5604], ["O", 0.9369, 0.6738, 0.1092], ["O", 0.767, 0.084, 0.5872], ["O", 0.6376, 0.1451, 0.3388], ["O", 0.4619, 0.7349, 0.7795], ["Y", 0.3187, 0.0606, 0.9971], ["O", 0.3404, 0.9393, 0.1502], ["O", 0.7172, 0.6722, 0.6658], ["O", 0.8563, 0.6574, 0.3807], ["Y", 0.6475, 0.4077, 0.1914], ["Y", 0.6291, 0.7139, 0.0451], ["P", 0.4572, 0.6294, 0.8659], ["O", 0.9205, 0.643, 0.7372], ["O", 0.8451, 0.0202, 0.9604], ["O", 0.5805, 0.6529, 0.4278], ["O", 0.8448, 0.2069, 0.3662], ["O", 0.5927, 0.8941, 0.9449], ["O", 0.5464, 0.579, 0.2112], ["Y", 0.155, 0.1153, 0.6139]]}, "run_times": ["r²SCAN and HSE06 on the channel's crystal in our DFT code (8 atoms): 8 s on 16 vCPUs (Intel Xeon).", "melt, quench and vibrations of the glass with PET-MAD, 6 runs (104 atoms): 1,890 to 2,633 s each on 4 vCPUs (AMD EPYC).", "r²SCAN relaxation of the glass in our DFT code, 6 runs (104 atoms): 141 to 347 s each on 16 vCPUs (AMD EPYC, Intel Xeon).", "levels of the glass in our DFT code, once with HSE06 and twice with dielectric-dependent PBE0, 6 runs (104 atoms): 183 to 404 s each on 16 vCPUs (AMD EPYC, Intel Xeon).", "melt and quench of the insulator on the channel with PET-MAD, 10 runs (273 atoms): 1,153 to 1,416 s each on 16 vCPUs (AMD EPYC).", "r²SCAN relaxation of the stack in our DFT code, 10 runs (369 atoms): 202 to 461 s each on 16 vCPUs (AMD EPYC, Intel Xeon)."]}